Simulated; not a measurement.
{"series": "On InF₃(01-12), a reagent hands one H to one In atom, and leaves with one of the surface's halogen atoms", "what_changes": "the reagent", "about": "These values are gathered from the members' own records, and the series may have further members that aren't given here. A pair of members is compared in the methods that have both. The methods disagree on it if two put it in opposite orders, each by more than any stated margin, and it's otherwise too close to tell if one is within that margin. Signs are counted likewise. A percentage is null where the mean size is within the margin. Agreement between methods doesn't show that they're right.", "quantities": [{"quantity": "the adsorption energy, in eV", "methods_and_checks": ["A model of a step in thermal atomic layer etching. Materials and reagents are varied systematically, so this pair needn't be a known or workable etch. A star marks what is bound to the surface. Each gas is the one written molecule, though some would condense or form dimers, as those of Al and Ga do strongly. Plane-wave PAW DFT on slabs in the DFT code, with no zero-point terms. A learned potential proposed the structures, r²SCAN+rVV10 converged them, and any other method is a single point on those. This sort missed our check against the temperatures at which chlorosilanes begin to exchange Cl for F on fluoride powders, which tests only an order. Over 14 cases, the path's highest point over the free reagent in r²SCAN+rVV10 put 16 of 22 like pairs (73%) in the measured order, where the mark was 75% and chance gives 50%. No other reagent or sort of surface was tested. Si(CH₃)₄, which doesn't react, lay above SiCl₄ on 5 of the 5 fluorides that have both values, where the mark was 5 of 6. No single step's measured barrier was found. RPBE has no dispersion term, so can put a state that dispersion binds, as it does a large adsorbed molecule, far too high. The methods' agreement is therefore also counted without it. A search with twice the effort and another seed led DFT to a highest saddle or a product over 0.1 eV lower in 8 of 28 repeated cases (by up to 1.19 eV), and to another sort of outcome in 3. On bare oxides alone, it found a lower one in 4 of 7. "], "members": [{"member": "AlH(CH₃)₂", "note": "F* + AlH(CH₃)₂ → H* + AlF(CH₃)₂. The gas is bound as an adduct, by its Al to the surface's F.", "r²SCAN+rVV10": -2.47, "HSE06-D3(BJ)": -2.47, "rev-vdW-DF2": -2.31, "RPBE": -1.72, "ωB97M-V": -2.37}, {"member": "SiHCl(CH₃)₂", "note": "F* + SiHCl(CH₃)₂ → H* + SiFCl(CH₃)₂. Its own record lists a doubt.", "r²SCAN+rVV10": -0.53, "HSE06-D3(BJ)": -0.51, "rev-vdW-DF2": -0.42, "RPBE": 0.28, "ωB97M-V": -0.47}], "agreement": {"margin": 0.03, "all methods but RPBE": {"on_each_member's_sign": {"agree": 2, "disagree": 0}, "on_each_pair's_order": {"agree": 1, "disagree": 0}}, "all methods": {"on_each_member's_sign": {"agree": 1, "disagree": 1}, "on_each_pair's_order": {"agree": 1, "disagree": 0}}, "HSE06-D3(BJ) against r²SCAN+rVV10": {"on_each_member's_sign": {"agree": 2, "disagree": 0}, "on_each_pair's_order": {"agree": 1, "disagree": 0}, "mean_difference": 0.01, "mean_absolute_difference_as_percent_of_the_mean_size": 0.7, "mean_absolute_difference_in_changes_between_members_as_percent_of_their_mean_size": 1.0}, "rev-vdW-DF2 against r²SCAN+rVV10": {"on_each_member's_sign": {"agree": 2, "disagree": 0}, "on_each_pair's_order": {"agree": 1, "disagree": 0}, "mean_difference": 0.135, "mean_absolute_difference_as_percent_of_the_mean_size": 9.0, "mean_absolute_difference_in_changes_between_members_as_percent_of_their_mean_size": 2.6}, "ωB97M-V against r²SCAN+rVV10": {"on_each_member's_sign": {"agree": 2, "disagree": 0}, "on_each_pair's_order": {"agree": 1, "disagree": 0}, "mean_difference": 0.08, "mean_absolute_difference_as_percent_of_the_mean_size": 5.3, "mean_absolute_difference_in_changes_between_members_as_percent_of_their_mean_size": 2.1}, "RPBE against r²SCAN+rVV10": {"on_each_member's_sign": {"agree": 1, "disagree": 1}, "on_each_pair's_order": {"agree": 1, "disagree": 0}, "mean_difference": 0.78, "mean_absolute_difference_as_percent_of_the_mean_size": 52.0, "mean_absolute_difference_in_changes_between_members_as_percent_of_their_mean_size": 3.1}}}, {"quantity": "the reaction energy, in eV", "methods_and_checks": ["A model of a step in thermal atomic layer etching. Materials and reagents are varied systematically, so this pair needn't be a known or workable etch. A star marks what is bound to the surface. Each gas is the one written molecule, though some would condense or form dimers, as those of Al and Ga do strongly. Plane-wave PAW DFT on slabs in the DFT code, with no zero-point terms. A learned potential proposed the structures, r²SCAN+rVV10 converged them, and any other method is a single point on those. This sort missed our check against the temperatures at which chlorosilanes begin to exchange Cl for F on fluoride powders, which tests only an order. Over 14 cases, the path's highest point over the free reagent in r²SCAN+rVV10 put 16 of 22 like pairs (73%) in the measured order, where the mark was 75% and chance gives 50%. No other reagent or sort of surface was tested. Si(CH₃)₄, which doesn't react, lay above SiCl₄ on 5 of the 5 fluorides that have both values, where the mark was 5 of 6. No single step's measured barrier was found. RPBE has no dispersion term, so can put a state that dispersion binds, as it does a large adsorbed molecule, far too high. The methods' agreement is therefore also counted without it. A search with twice the effort and another seed led DFT to a highest saddle or a product over 0.1 eV lower in 8 of 28 repeated cases (by up to 1.19 eV), and to another sort of outcome in 3. On bare oxides alone, it found a lower one in 4 of 7. "], "members": [{"member": "AlH(CH₃)₂", "note": "F* + AlH(CH₃)₂ → H* + AlF(CH₃)₂.", "r²SCAN+rVV10": -0.66, "HSE06-D3(BJ)": -0.74, "rev-vdW-DF2": -0.86, "RPBE": -0.95, "ωB97M-V": -0.63}, {"member": "SiHCl(CH₃)₂", "note": "F* + SiHCl(CH₃)₂ → H* + SiFCl(CH₃)₂. The surface after is in the lowest form that was found with the ligand on that atom, and not the path's own. In that form, 1 H lies under the surface, and no way there was calculated. So that state's energy isn't that of binding on top. Its own record lists a doubt.", "r²SCAN+rVV10": -0.21, "rev-vdW-DF2": -0.38, "RPBE": -0.48, "HSE06-D3(BJ)": -0.33, "ωB97M-V": -0.23}], "agreement": {"margin": 0.03, "all methods but RPBE": {"on_each_member's_sign": {"agree": 2, "disagree": 0}, "on_each_pair's_order": {"agree": 1, "disagree": 0}}, "all methods": {"on_each_member's_sign": {"agree": 2, "disagree": 0}, "on_each_pair's_order": {"agree": 1, "disagree": 0}}, "HSE06-D3(BJ) against r²SCAN+rVV10": {"on_each_member's_sign": {"agree": 2, "disagree": 0}, "on_each_pair's_order": {"agree": 1, "disagree": 0}, "mean_difference": -0.1, "mean_absolute_difference_as_percent_of_the_mean_size": 23.0, "mean_absolute_difference_in_changes_between_members_as_percent_of_their_mean_size": 8.9}, "rev-vdW-DF2 against r²SCAN+rVV10": {"on_each_member's_sign": {"agree": 2, "disagree": 0}, "on_each_pair's_order": {"agree": 1, "disagree": 0}, "mean_difference": -0.185, "mean_absolute_difference_as_percent_of_the_mean_size": 42.5, "mean_absolute_difference_in_changes_between_members_as_percent_of_their_mean_size": 6.7}, "ωB97M-V against r²SCAN+rVV10": {"on_each_member's_sign": {"agree": 2, "disagree": 0}, "on_each_pair's_order": {"agree": 1, "disagree": 0}, "mean_difference": 0.005, "mean_absolute_difference_as_percent_of_the_mean_size": 5.7, "mean_absolute_difference_in_changes_between_members_as_percent_of_their_mean_size": 11.1}, "RPBE against r²SCAN+rVV10": {"on_each_member's_sign": {"agree": 2, "disagree": 0}, "on_each_pair's_order": {"agree": 1, "disagree": 0}, "mean_difference": -0.28, "mean_absolute_difference_as_percent_of_the_mean_size": 64.4, "mean_absolute_difference_in_changes_between_members_as_percent_of_their_mean_size": 4.4}}}]}